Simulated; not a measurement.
{"formula": "CsRb6KO", "space_group": "P1", "property": "orbital make-up of the electronic states", "method": {"name": "r²SCAN, with Löwdin's projections of the states", "program": "our DFT code", "known_error": "In our tests on 61 crystals, our DFT code and VASP agreed within 0.05 eV on a centre and 1 point on a share nine times in ten, but another choice of orbitals often changes a share by 10 to 60% of itself, and typically moves a centre by 0.1 eV, or by 0.3 for an early metal's d and 0.7 for a metal's p."}, "notes": ["Our DFT code projects the states on free atoms' orbitals, made orthogonal by Löwdin's method, and our own script averages over energy, so counts and shares are approximate.", "A shell's centre is the mean energy of the middle 80% of its filled states, over all its element's atoms, and its marks are the means around their 10% and 90% points. Its count includes its share of the bonds, so a formally empty shell has one too.", "What a shell has below the lowest energy that is counted, as in the 2s bands of N, O and F, is left out, so its count can be short.", "Energies are from the Fermi level, and states are counted down to −12 eV, or −17 for Cs 5p, Rb 4p and K 3p. A shell may have gaps between its marks, so its centre is a mean and needn't be a level. Weight in a distant band can pull a mark far out, and the centre too.", "Densities of states are of both spins, and are converged to about 5%, except beside narrow peaks and in dips. Those at the Fermi level are averaged over about 0.1 eV, so beside a steep edge they take in its tail.", "These states are calculated without spin–orbit coupling, which would split Cs 5p and Rb 4p."], "caution": "Some of these results are doubtful; see the notes after them.", "values": {"filled_shells": {"Cs 5p": {"electrons_per_atom": 6.0, "centre_eV": -11.2, "lower_mark_eV": -11.2, "upper_mark_eV": -11.2}, "Rb 4p": {"electrons_per_atom": 6.0, "centre_eV": -13.26, "lower_mark_eV": -13.5, "upper_mark_eV": -13.0}, "K 3p": {"electrons_per_atom": 6.0, "centre_eV": -16.35, "lower_mark_eV": -16.4, "upper_mark_eV": -16.3}, "O 2p": {"electrons_per_atom": 5.4, "centre_eV": -2.01, "lower_mark_eV": -2.1, "upper_mark_eV": -1.9}}, "states_at_the_fermi_level_per_eV_per_atom": 0.63, "mean_states_per_eV_per_atom_in_ranges_from_the_fermi_level": {"−1.5 to 0 eV": 0.42, "−0.3 to 0 eV": 0.62, "0 to 0.3 eV": 0.66, "0 to 1.5 eV": 0.95}, "shares_at_the_fermi_level_percent": {"O 2p": 2, "the rest": 98}, "states_at_the_fermi_level_per_eV_per_atom_of_its_element": {"O 2p": 0.1}}, "structure": {"cell": {"a": 9.218, "b": 9.24, "c": 8.943, "alpha": 89.89, "beta": 89.81, "gamma": 59.39}, "sites": [["Cs", "1a", 0, 0, 0], ["Rb", "1a", 0.5429, 0.4874, 0.6825], ["Rb", "1a", 0.3367, 0.9078, 0.4552], ["Rb", "1a", 0.5616, 0.8768, 0.8391], ["Rb", "1a", 0.7514, 0.5156, 0.3081], ["Rb", "1a", 0.9808, 0.4864, 0.687], ["Rb", "1a", 0.7643, 0.907, 0.4594], ["K", "1a", 0.3132, 0.3894, 0.1632], ["O", "1a", 0.6559, 0.6975, 0.5737]], "relaxed_in": "r²SCAN", "starting_structure": "a calculated one from the Alexandria database"}, "ground_state": {"method": "r²SCAN", "program": "our DFT code", "energy_above_hull_meV_per_atom": 26, "magnetic_order": "none"}, "notes_on_the_results": {"notes": ["Within 1.5 eV of the Fermi level the density of states, per eV and atom and averaged over about 0.1 eV, is highest (1.35) at +1.40 eV. Within 1.5 eV of the Fermi level it is lowest (0.18) at the lower end of that range.", "The empty d shells of Cs, Rb and K aren't projected on, though those of Ca, Sr and Ba are. So the other atoms' figures take in part of that weight, and can read up to about a fifth higher than they would beside one of those three.", "The rest of the states lies in shells that aren't named, such as most elements' outer s, or in no orbital, as between the atoms. At the Fermi level it is so large that the named shells are a poor description. Most metals' empty p shells aren't projected on, so their neighbours' counts and shares take in part of that weight.", "The remaining notes are on the crystal's structure and ground state.", "The crystal's relaxation moved far from the starting structure."]}, "run_times": {"this_property": ["Our DFT code, r²SCAN single point with density of states (9 atoms, 100 k-points, 576-point k-mesh for the density of states): 3.9 min on 16 vCPUs (Intel Xeon)."]}}